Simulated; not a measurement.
{"formula": "BaSr6Ca5", "space_group": "Immm", "property": "magnetic moments under pressure", "method": {"name": "r²SCAN, from cells of slightly less and more volume with the shape and atoms relaxed, at 0 K", "program": "dft", "known_error": "In our tests of r²SCAN on three strongly magnetic metals, the net moment's fall with pressure was within 12% of the measured one in two of them, but three times too small in YFe₂, and in 29 crystals whose d ln m/d ln V was 1 or more, another meta-GGA found no magnetic order in half, and typically differed by a factor of two in the rest."}, "caution": "Some of these results are doubtful; see the notes after them.", "values": {"log_moment_slope_with_log_volume": 3.37, "hydrostatic_bulk_modulus_GPa": 13.2}, "structure": {"cell": {"a": 5.943, "b": 11.765, "c": 17.71}, "sites": [["Ba", "2a", 0, 0, 0], ["Sr", "4h", 0, 0.2372, 0.5], ["Sr", "8l", 0, 0.2561, 0.1683], ["Ca", "2d", 0.5, 0, 0.5], ["Ca", "4i", 0, 0, 0.3292], ["Ca", "4j", 0.5, 0, 0.1697]], "relaxed_in": "r²SCAN", "starting_structure": "a calculated one from the Alexandria database"}, "ground_state": {"method": "r²SCAN", "program": "dft", "energy_above_hull_meV_per_atom": 35, "magnetic_order": "ferromagnetic", "kind_of_order_is_decided_in_this_method": false}, "notes_on_the_results": {"notes": ["With 2% less and more volume (steps of 0.02 in ln V), and the shape and atoms relaxed, in the same magnetic order, the pressure changes by +0.27 and −0.25 GPa, which is a bulk modulus of 13.2 GPa. Each 1% of volume changes a by 0.36%, b by 0.27% and c by 0.37%.", "The integral of the spin density's size, which is 0.16 μB per atom, changes by −6.13% when squeezed and by +7.37% when stretched, so d ln m/d ln V is 3.37. The net moment changes by −0.092 and +0.100 μB per formula unit.", "Its elastic constants didn't settle whether the structure is mechanically stable, and these results are for it with its symmetry kept.", "The remaining notes are on the crystal's structure and ground state.", "The magnetic order is undecided, since the lowest states are too close to rank with confidence. DFT often gives a metal weak moments that the real one lacks, so this one's may not be real."]}, "run_times": {"this_property": ["r²SCAN relaxation in a fixed cell, 6 runs (12 atoms, 144 k-points, spin-polarised): from 56 s (1 step) to 2.0 min (3 steps) on 16 vCPUs (Intel Xeon), summing to 9.2 min."]}}